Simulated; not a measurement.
{"formula": "C12H9F3N2Si", "space_group": "P-1", "property": "effective masses", "method": {"name": "r²SCAN+rVV10 without spin–orbit coupling or phonons, as the bare bands' conductivity masses, averaged over each edge's carriers at 300 K", "program": "The DFT code and BoltzTraP2 26.3.1", "known_error": "We have no test on crystals of molecules or on bands as narrow as its electrons', whose masses depend strongly on the functional, and whose real carriers often hop as small polarons."}, "notes": ["A carrier's mass is the harmonic mean over directions.", "The distance to the next band is the least at one k-point, among the states within 0.1 eV of the edge.", "Values are capped at 50 mₑ. A heavier mass is only rough, and the interpolation's noise can make it far too light.", "Coordinates of k are in the reciprocal axes of the conventional cell."], "caution": "The crystal's structure or ground state is in some doubt; see the notes after the results.", "structure": {"cell": {"a": 7.782, "b": 8.293, "c": 9, "alpha": 78.97, "beta": 70.71, "gamma": 84.13}, "sites": [["N", "2i", 0.1133, 0.3303, 0.1336], ["N", "2i", 0.1666, 0.4727, 0.1198], ["H", "2i", 0.08, 0.4269, 0.4066], ["H", "2i", 0.0916, 0.9244, 0.8025], ["H", "2i", 0.1168, 0.697, 0.3242], ["H", "2i", 0.2943, 0.0418, 0.5382], ["H", "2i", 0.3073, 0.9282, 0.2975], ["H", "2i", 0.3118, 0.7612, 0.0248], ["H", "2i", 0.3736, 0.3275, 0.4458], ["H", "2i", 0.5083, 0.3932, 0.6184], ["H", "2i", 0.4698, 0.1435, 0.2433], ["Si", "2i", 0.2374, 0.2148, 0.9225], ["C", "2i", -0.0021, 0.7383, 0.7137], ["C", "2i", 0.0048, 0.674, 0.5785], ["C", "2i", 0.0988, 0.8737, 0.6984], ["C", "2i", 0.1145, 0.7436, 0.4297], ["C", "2i", 0.2126, 0.9396, 0.5485], ["C", "2i", 0.2206, 0.8755, 0.4146], ["C", "2i", 0.2878, 0.5261, 0.9676], ["C", "2i", 0.3394, 0.4192, 0.8557], ["C", "2i", 0.3559, 0.6823, 0.935], ["C", "2i", 0.4626, 0.4737, 0.7068], ["C", "2i", 0.4781, 0.7344, 0.7847], ["C", "2i", 0.469, 0.369, 0.3287], ["F", "2i", 0.0344, 0.1901, 0.9278], ["F", "2i", 0.3048, 0.0752, 0.0429], ["F", "2i", 0.3403, 0.1365, 0.7614]], "relaxed_in": "r²SCAN+rVV10", "starting_structure": "a measured one from the Crystallography Open Database"}, "values": {"electron_mass_mₑ": 3.3, "electron_masses_by_direction_mₑ": {"at 17° from the normal to the bc plane": 1.6, "at 6° from [01−1]": 3.3, "at 17° from [011]": "over 50"}, "electron_density_of_states_mass_mₑ": 5.1, "effective_density_of_conduction_states_at_300_K_per_cm3": 2.9e+20, "conduction_bottom_at": "zone-boundary point k = (0.5, 0, 0)", "distance_to_the_next_conduction_band_eV": 0.38, "hole_mass_mₑ": 1.8, "hole_masses_by_direction_mₑ": {"at 8° from [11−1]": 0.73, "at 8° from [1−10]": 4.8, "at 9° from [111]": 11}, "hole_density_of_states_mass_mₑ": 3.0, "effective_density_of_valence_states_at_300_K_per_cm3": 1.3e+20, "valence_top_at": "zone-boundary point k = (0, 0.5, 0)", "distance_to_the_next_valence_band_eV": 0.32}, "ground_state": {"method": "r²SCAN+rVV10", "program": "dft", "energy_above_hull_meV_per_atom": 273, "magnetic_order": "none"}, "notes_on_the_results": {"notes": ["Electrons, whose edge lies at the zone-boundary point k = (0.5, 0, 0): 1.64 mₑ at 17° from the normal to the bc plane, 3.29 at 6° from [01−1] and 150 at 17° from [011], with a harmonic mean of 3.26. Their density-of-states mass, with all bands and valleys, is 5.09 mₑ. At the edge's own wavevector, the next band lies 0.61 eV higher. Among the states within 0.1 eV of the edge, that vertical distance falls to about 0.38 eV.", "The remaining notes are on the crystal's structure and ground state.", "Its volume ends 10% smaller than in the measured structure from which it began. The calculation leaves out thermal and zero-point expansion.", "In our tests on crystals of molecules, so narrow a gap in r²SCAN+rVV10 was typically 25 to 40% narrower than HSE06's, which may itself be too narrow."]}, "run_times": {"this_property": ["r²SCAN+rVV10 single point with band energies, 5 runs (54 atoms, 3×3×3 k-mesh): from 25 s (bands at 58 k-points) to 67 s (bands at 320 k-points) on 16 vCPUs (Intel Xeon), summing to 4.3 min.", "BoltzTraP2, band interpolation and Boltzmann transport (54 atoms, 5 bands, 582 irreducible k-points): 7 s on 4 vCPUs (AMD EPYC).", "Together these used 69 vCPU-minutes."]}}